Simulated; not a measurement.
{"formula": "AuSbTe", "space_group": "P3m1", "property": "Mössbauer parameters", "of": {"nucleus": "121Sb"}, "method": {"name": "r²SCAN+rVV10", "program": "dft", "known_error": "In our tests its isomer shifts missed 16 measured ones by 0.5 mm/s on average, and its quadrupole couplings missed 83 measured ones of various elements, three of them Sb's, by 10% in the median."}, "notes": ["The parameters are for atoms at rest. Velocities are for the γ ray of 37.13 keV. The coupling is eQVzz, for the ground level's tabulated quadrupole moment Q of −543 mb (Stone, IAEA, INDC(NDS)-0833, 2021).", "The isomer shift is against InSb, from the density at the nucleus by a straight line that is fitted to the measured shifts of 16 sites. In our tests that line put InSb itself at +0.47 mm/s, and not at zero. How well it ranks similar crystals hasn't been tested.", "Spin–orbit coupling is left out, which can move the gradients at and beside Au, Sb and Te. In our tests it moved some heavy elements' by next to nothing, and Bi's in Bi₂Se₃ by over half."], "caution": "Some of these results are doubtful; see the notes after them.", "structure": {"cell": {"a": 4.128, "c": 5.131}, "sites": [["Au", "1a", 0, 0, 0], ["Sb", "1b", "1/3", "2/3", 0.2816], ["Te", "1c", "2/3", "1/3", 0.6923]], "relaxed_in": "r²SCAN+rVV10", "starting_structure": "a calculated one from the Alexandria database"}, "values": {"sites": {"Sb": {"isomer_shift_mm_per_s": -3.25, "quadrupole_coupling_mm_per_s": -0.85, "Vzz_1e21_V_per_m2": 1.94, "asymmetry": 0, "Vzz_axis": "along c"}}}, "ground_state": {"method": "r²SCAN+rVV10", "program": "dft", "energy_above_hull_meV_per_atom": 35, "magnetic_order": "none"}, "notes_on_the_results": {"notes": ["At Sb, a coarser mesh of k-points changes the quadrupole coupling by 0.11 mm/s.", "By Löwdin's projections, Sb's valence shell holds 1.88 s and 3.18 p electrons, of which the p orbital along the axis of Vzz holds 1.04 electrons, and the two across it 1.07 each on average. These counts move charge from anions to cations, so they compare only between sites with like neighbours, and to about 0.03 electron. In our tests an imbalance of under 0.2 electron followed the gradient poorly. In a few test crystals an s electron was worth about −19 mm/s of shift, and a p electron +1.", "The remaining notes are on the crystal's structure and ground state.", "The crystal lies 35 meV per atom above another structure of this formula, one from OQMD in space group C2/c."]}, "run_times": {"this_property": ["r²SCAN+rVV10 single point with electric field gradients, 2 runs (3 atoms): 18 s (6,174 k-points) and 29 s (13,122 k-points) on 16 vCPUs (Intel Xeon).", "r²SCAN+rVV10 single point (3 atoms, 3,328 k-points): 51 s on 4 vCPUs (Intel Xeon).", "Together these used 16 vCPU-minutes."]}}